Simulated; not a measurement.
{"formula": "Rb2MnVF6", "space_group": "Fm-3m", "property": "refractive index and optical absorption", "method": {"name": "r²SCAN+U by independent particles, moved to HSE06's gap, without excitons, local fields, phonons or spin–orbit coupling", "program": "dft", "known_error": "We have no test on magnets, and in our tests on 54 other crystals with direct gaps over 1.2 eV, it missed the refractive index measured below the gap by 3% on average."}, "notes": ["In a magnet one shift for all transitions is crude, and those within an ion's own shell, which colour many such crystals, are missing.", "The onsets share the error of HSE06's gap. In our tests on 44 magnetic insulators of 3d metals, HSE06 missed the measured gap, mostly an edge of absorption, by 0.7 eV on average, and was usually too wide.", "The remaining notes are on the crystal's structure and ground state.", "In our tests on five chlorides and bromides, the gap in r²SCAN with a U was up to 1.5 eV too narrow. We have tested no fluoride, whose gap may be several eV too narrow.", "r²SCAN+U can choose the wrong magnetic order, or give one to a crystal that really has none."], "values": {"refractive_index_at_long_wavelengths": 1.53, "electronic_permittivity": 2.34, "refractive_index_at_589_nm": 1.54, "abbe_number": 60, "onset_of_direct_absorption_at_1_per_μm_eV": 4.57, "onset_above_band_gap_eV": 0.95, "onset_of_direct_absorption_at_10_per_μm_eV": 4.6, "direct_absorption_at_589_nm_per_μm": 0, "efficiency_of_an_ideal_solar_cell_0.5_μm_thick_by_direct_absorption_percent": 0.0}, "structure": {"cell": {"a": 8.425}, "sites": [["Rb", "8c", 0.25, 0.25, 0.25], ["Mn", "4a", 0, 0, 0], ["V", "4b", 0.5, 0.5, 0.5], ["F", "24e", 0.2513, 0, 0]], "relaxed_in": "r²SCAN+U (U = 1.7 eV on Mn and 1 eV on V)", "starting_structure": "a calculated one from the Alexandria database"}, "ground_state": {"method": "r²SCAN+U", "program": "dft", "energy_above_hull_meV_per_atom": 2, "magnetic_order": "ferrimagnetic"}, "notes_on_the_results": {"notes": ["Every transition is moved up by 0.86 eV, which makes the least direct gap 3.91 eV, as in HSE06. The band gap in HSE06 is 3.63 eV, and without a phonon or the flip of a spin nothing is absorbed between the two.", "The transition across r²SCAN+U's least direct gap, at Γ, is forbidden or nearly so: its Kane energy 2|p|²/m is under 0.01 eV. No transition at that point up to 3.0 eV higher has a mean Kane energy of 1 eV.", "Direct absorption that is under 1 per μm, but can still matter in a thick piece, begins at the least direct gap of 3.91 eV.", "Up to 11 eV, the mean ε₂, smoothed by 0.1 eV, has peaks of 0.98 at 4.7 eV, 0.93 at 8.3 eV and 1.8 at 10.0 eV."]}, "run_times": {"this_property": ["HSE06 single point (10 atoms, 4×4×4 k-mesh, spin-polarised): 26 s on 16 vCPUs (Intel Xeon).", "r²SCAN+U single point with independent-particle optics (10 atoms, 432 k-points, 87 bands, k·p interpolation between the k-points, spin-polarised): 64 s on 4 vCPUs (Intel Xeon).", "r²SCAN+U single point with independent-particle optics (10 atoms, 432 k-points, 1 k-point for the optics, 27 empty bands, spin-polarised): 44 s on 4 vCPUs (Intel Xeon).", "Together these used 14 vCPU-minutes."]}}